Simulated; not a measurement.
{"formula": "CoF2", "space_group": "Pbcn", "property": "refractive index and optical absorption", "method": {"name": "r²SCAN+U by independent particles, moved to HSE06's gap, without excitons, local fields, phonons or spin–orbit coupling", "program": "dft", "known_error": "We have no test on magnets, and in our tests on 54 other crystals with direct gaps over 1.2 eV, it missed the refractive index measured below the gap by 3% on average."}, "notes": ["In a magnet one shift for all transitions is crude, and those within an ion's own shell, which colour many such crystals, are missing.", "The onsets share the error of HSE06's gap. In our tests on 44 magnetic insulators of 3d metals, HSE06 missed the measured gap, mostly an edge of absorption, by 0.7 eV on average, and was usually too wide.", "Coordinates of k are in the reciprocal axes of the conventional cell.", "The remaining notes are on the crystal's structure and ground state.", "In our tests on five chlorides and bromides, the gap in r²SCAN with a U was up to 1.5 eV too narrow. We have tested no fluoride, whose gap may be several eV too narrow.", "r²SCAN+U can choose the wrong magnetic order, or give one to a crystal that really has none."], "caution": "Some of these results are doubtful; see the notes after them.", "structure": {"cell": {"a": 4.527, "b": 5.775, "c": 5.301}, "sites": [["Co", "4c", 0, 0.1446, 0.25], ["F", "8d", 0.2316, 0.1199, 0.5829]], "relaxed_in": "r²SCAN+U (U = 2.3 eV on Co)", "starting_structure": "a calculated one from the Alexandria database"}, "values": {"refractive_index_at_long_wavelengths": 1.55, "electronic_permittivity": 2.39, "refractive_index_at_589_nm": 1.56, "refractive_index_at_589_nm_by_polarisation": {"along a": 1.54, "along b": 1.56, "along c": 1.57}, "birefringence_at_long_wavelengths": 0.029, "birefringence_at_589_nm": 0.03, "abbe_number": 67, "onset_of_direct_absorption_at_1_per_μm_eV": 5.28, "onset_above_band_gap_eV": 0.29, "onset_of_direct_absorption_at_10_per_μm_eV": 7.29, "direct_absorption_at_589_nm_per_μm": 0, "efficiency_of_an_ideal_solar_cell_0.5_μm_thick_by_direct_absorption_percent": 0.0}, "measured": ["Measured on CoF2 (rutile, P42/mnm): electronic permittivity 2.25 (single crystal, in the basal plane, 300 K, infrared reflectivity).", "Measured on CoF2 (P42/mnm): refractive index 1.52 (at 589 nm, in the basal plane).", "Measured on CoF2 (P42/mnm): refractive index 1.547 (at 589 nm, along c).", "Measured on CoF2 (P42/mnm): refractive index 1.524 (at 589 nm, middle principal value).", "Measured on CoF2 (P42/mnm): refractive index 1.547 (at 589 nm, greatest principal value)."], "ground_state": {"method": "r²SCAN+U", "program": "dft", "energy_above_hull_meV_per_atom": 14, "magnetic_order": "antiferromagnetic"}, "notes_on_the_results": {"notes": ["Every transition is moved up by 1.22 eV, which makes the least direct gap 5.10 eV, as in HSE06. The band gap in HSE06 is 4.99 eV, and without phonons nothing is absorbed between the two.", "The transition across r²SCAN+U's least direct gap, at a point near k = (0.34, 0.5, 0.1), is forbidden or nearly so: its Kane energy 2|p|²/m is under 0.01 eV. No transition at that point up to 3.0 eV higher has a mean Kane energy of 1 eV.", "Some polarisation reaches 1 per μm at 5.20 eV, but from 5.54 to 6.14 eV none does, and only at 6.19 eV do they all. By axis, it is first reached at 6.14 eV along a, 5.20 eV along b and 5.25 eV along c. In between, the strongest absorption falls back to 0.03 per μm, at 5.61 eV.", "Up to 12 eV, the mean ε₂, smoothed by 0.1 eV, has peaks of 1.5 at 7.8 eV and 2.3 at 10.5 eV.", "A weaker band lies below the main absorption, and the onset at 1 per μm may be either's.", "The remaining notes are on the crystal's structure and ground state.", "The crystal lies 14 meV per atom above another structure of this formula, a measured one (COD 2103614) in space group P4_2/mnm."]}, "run_times": {"this_property": ["HSE06 single point with band energies (12 atoms, 36 k-points, bands at 8 k-points, spin-polarised): 28 s on 16 vCPUs (AMD EPYC).", "r²SCAN+U single point with independent-particle optics (12 atoms, 256 k-points, 115 bands, k·p interpolation between the k-points, spin-polarised): 47 s on 16 vCPUs (AMD EPYC).", "r²SCAN+U single point with independent-particle optics (12 atoms, 256 k-points, 1 k-point for the optics, 40 empty bands, spin-polarised): 39 s on 16 vCPUs (AMD EPYC).", "Together these used 30 vCPU-minutes."]}}